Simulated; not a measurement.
{"formula": "Ba2AgPuO6", "space_group": "C2/m", "property": "effective masses", "method": {"name": "r²SCAN without spin–orbit coupling or phonons, as the bare bands' conductivity masses, averaged over each edge's carriers at 300 K", "program": "The DFT code and BoltzTraP2 26.3.1"}, "notes": ["A carrier's mass is the harmonic mean over directions.", "The distance to the next band is the least at one k-point, among the states within 0.1 eV of the edge.", "The masses are averaged over magnetic domains.", "The moments are held in their order, which a real crystal may have lost at 300 K. Another order, even of nearly the same energy, can halve or double a heavy mass.", "In reality an actinide's 5f bands are much changed by spin–orbit coupling and by correlation, which are left out, so the figures for any edge that is made of them are only a rough guide.", "The remaining notes are on the crystal's structure and ground state.", "A partly filled 5f shell has several states in r²SCAN, and a calculation can end in one that is up to 0.1 eV per atom above the lowest, with another gap and another ranking of the magnetic orders.", "r²SCAN puts the filled 5f levels of plutonium too high and the empty ones too low, so the real gap may be much wider than r²SCAN's, as it was by 1.5 to 2 eV in our tests of three dioxides.", "With spin–orbit coupling a gap in r²SCAN is usually too narrow, so it needn't be nearer the real one than the gap without.", "r²SCAN can choose the wrong magnetic order, or give one to a crystal that really has none."], "caution": "Some of these results are doubtful; see the notes after them.", "values": {"electron_mass_mₑ": 9.1, "electron_masses_by_direction_mₑ": {"at 3° from the normal to the ab plane": 8.0, "at 3° from a": 9.4, "along b": 10}, "electron_density_of_states_mass_mₑ": 6.1, "effective_density_of_conduction_states_at_300_K_per_cm3": 3.8e+20, "distance_to_the_next_conduction_band_of_its_spin_eV": 0.01, "hole_mass_mₑ": 3.8, "hole_masses_by_direction_mₑ": {"along b": 2.8, "at 8° from c": 3.5, "at 8° from the normal to the bc plane": 6.5}, "hole_density_of_states_mass_mₑ": 5.6, "effective_density_of_valence_states_at_300_K_per_cm3": 3.3e+20, "distance_to_the_next_valence_band_of_its_spin_eV": 0.04}, "structure": {"cell": {"a": 10.542, "b": 6.021, "c": 6.195, "beta": 125.52}, "sites": [["Ag", "2a", 0, 0, 0], ["Ba", "4i", 0.2516, 0, 0.7466], ["Pu", "2d", 0, 0.5, 0.5], ["O", "4i", 0.2729, 0, 0.1992], ["O", "8j", 0.0407, 0.2663, 0.3153]], "relaxed_in": "r²SCAN", "starting_structure": "a calculated one from the Alexandria database"}, "ground_state": {"method": "r²SCAN", "program": "dft", "energy_above_hull_meV_per_atom": 0, "magnetic_order": "antiferromagnetic"}, "notes_on_the_results": {"notes": ["HSE06 puts a band edge in another valley, so the masses may differ from these.", "The gap of these bands, 1.26 eV, is well under HSE06's, 2.30, so their edges may be other states than the real ones, or have other shapes.", "The magnetic cell is twice as large as the crystal's primitive cell. That folds the bands, so the next band can be the same one, brought from another wavevector.", "The remaining notes are on the crystal's structure and ground state.", "The ground state's moments on plutonium are the spins alone, without the orbital moments that spin–orbit coupling brings. The real moments on plutonium, and their order, may be quite different, or they may vanish."], "on_the_method": {"known_error": "We have no test on magnets or on bands as narrow as its electrons' and holes', whose masses depend strongly on the functional, and whose real carriers often hop as small polarons."}}, "run_times": {"this_property": ["r²SCAN single point with band energies, 5 runs (20 atoms, 108 k-points, spin-polarised): from 75 s (bands at 297 k-points) to 3.7 min (bands at 320 k-points) on 16 vCPUs, summing to 14 min.", "BoltzTraP2, band interpolation and Boltzmann transport (20 atoms, 22 bands, 617 irreducible k-points): 16 s on 4 vCPUs (AMD EPYC).", "Together these used 3.6 vCPU-hours."]}}